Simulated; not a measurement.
{"formula": "C4H8ClLiO2", "space_group": "P2_12_12_1", "property": "lattice thermal conductivity", "of": {"temperature_K": 300}, "method": {"name": "the phonons' Boltzmann equation with three-phonon, four-phonon and isotope scattering, and wave-like tunnelling between branches, on forces from r²SCAN+rVV10", "program": "The DFT code, phono3py 4.13 and FourPhonon 1.3, with our own scripts for the force constants", "known_error": "In our tests near 300 K, some in PBEsol, crystals that were too anharmonic for this method or had imaginary modes came out at 0.3 to 4 times the measured value."}, "notes": ["An element's sites are numbered in the order in which the structure lists them.", "Wavevectors q are in the reciprocal axes of the conventional cell.", "The remaining notes are on the crystal's structure and ground state.", "The gap in r²SCAN+rVV10 is typically 20 to 30% too narrow, by our tests."], "caution": "Some of these results are doubtful; see the notes after them.", "structure": {"cell": {"a": 7.114, "b": 7.437, "c": 11.359}, "sites": [["Li", "4a", 0.1393, 0.1226, 0.0366], ["H", "4a", -0.0037, 0.0333, 0.4706], ["H", "4a", 0.0391, 0.3333, 0.6042], ["H", "4a", 0.033, 0.8536, 0.6781], ["H", "4a", 0.0441, 0.2429, 0.4002], ["H", "4a", 0.0775, 0.5253, 0.2468], ["H", "4a", 0.0791, 0.0583, 0.7555], ["H", "4a", 0.0978, 0.8663, 0.2964], ["H", "4a", 0.1465, 0.6819, 0.8555], ["C", "4a", 0.0647, 0.0097, 0.2878], ["C", "4a", 0.0844, 0.1008, 0.4059], ["C", "4a", 0.1043, 0.8233, 0.8623], ["C", "4a", 0.1209, 0.9172, 0.7451], ["O", "4a", 0.1894, 0.0897, 0.2033], ["O", "4a", 0.2245, 0.9092, 0.9466], ["Cl", "4a", 0.1827, 0.6298, 0.4813]], "relaxed_in": "r²SCAN+rVV10", "starting_structure": "a measured one from the Crystallography Open Database"}, "values": {"conductivity_W_per_m_K": null}, "ground_state": {"method": "r²SCAN+rVV10", "program": "dft", "energy_above_hull_meV_per_atom": 194, "magnetic_order": "none"}, "notes_on_the_results": {"notes": ["The conductivity isn't settled, since the calculation gives its phonons a mean width of 21.1% of their frequencies, counting none as over 100%, which is too wide for the method, whose limit is 8%. That width may be the method's error, since the crystal has stiff bonds, with phonons up to 3114 cm⁻¹, and where such bonds swing, as in a molecular ion, this method can overstate four-phonon scattering. Without four-phonon scattering, whose calculated rates are unsure once they are so high, the mean width would be 2.8%. The fitted force constants give no imaginary phonon.", "The solution itself came to 1.93 W/(m K), as a mean over directions. That and the figures below may be far off, and count as no values. In our tests, crystals that were too anharmonic mostly came out at 0.4 to 0.9 times their measured conductivities, but CuI at 4 times. The force constants were fitted to the forces in 70 randomly displaced supercells, with Born charges found by perturbation theory with r²SCAN.", "By direction, the solution came to 2.36 W/(m K) along a, 2.06 along b and 1.38 along c.", "The heat capacity is 1.64 MJ/(m³ K). In displacements as large as classical thermal motion's, the cubic forces are 12% of the harmonic ones. The strongest bonds set that figure, which says little of a loosely held atom. Over all the modes, most of which carry little heat, the phonons' widths are on average 21.1% of their frequencies, and would be 2.8% without four-phonon scattering. Four-phonon collisions make 36% of the scattering of those that carry the heat.", "Half of the heat is carried by phonons below 34 cm⁻¹, and nine tenths below 171, in a spectrum that reaches 3114 and whose widest gap runs from 1485 to 2993. Half is carried by free paths of over 4.0 nm, in modes that hold 0.52% of the heat capacity. Half is carried by phonons that are faster than 2.0 km/s, and half by those that live longer than 1.8 ps. These medians follow whichever modes still carry the heat, so more scattering can raise them.", "By frequency, in steps of 50 cm⁻¹ from zero, the shares of the heat are 73, 10, 5, 6, 0, 0, 0 and 3%, with 3% above 400. By branch, counted from the lowest at each wavevector, the first 6 carry 13, 38, 21, 1, 1 and 1%, and the other 186 together 25%.", "These are the 8 modes with the largest shares of the heat on this mesh of 75 wavevectors, each with its number of equivalent wavevectors, its frequency, speed and lifetime, and their joint share: branch 3 at q = (1/5, 0, 0), ×2, 34 cm⁻¹, 3.4 km/s, 4.8 ps, 11.3%; branch 2 at q = (1/5, 0, 0), ×2, 24 cm⁻¹, 2.4 km/s, 7.2 ps, 8.8%; branch 2 at q = (1/5, 0, 1/3), ×4, 31 cm⁻¹, 2.3 km/s, 4.0 ps, 7.8%; branch 2 at q = (0, 1/5, 1/3), ×4, 30 cm⁻¹, 1.9 km/s, 3.4 ps, 4.4%; branch 3 at q = (1/5, 1/5, 0), ×4, 45 cm⁻¹, 2.6 km/s, 1.6 ps, 3.9%; branch 2 at q = (0, 1/5, 0), ×2, 23 cm⁻¹, 2.4 km/s, 3.3 ps, 3.8%; branch 2 at q = (1/5, 1/5, 1/3), ×8, 36 cm⁻¹, 2.2 km/s, 1.1 ps, 3.3%; branch 3 at q = (0, 1/5, 0), ×2, 30 cm⁻¹, 3.1 km/s, 1.8 ps, 3.2%. The modes nearest Γ also stand for the longer waves that the mesh misses, so their shares, and those of the lowest frequencies, depend on the mesh. The four-phonon rates are sampled at random, so the lifetime and share of a mode that is scattered mostly that way can be far off.", "It would be 11% higher without four-phonon scattering, the same with one isotope of each element, and the same by relaxation times. Tunnelling between modes gives 92% of it, or 1.8 W/(m K), which is left out of the shares of the heat above. In grains of 100 nm, whose walls scatter every phonon, it is 1.92 W/(m K), or 99% as much. That includes 1.8 W/(m K) of tunnelling, which was calculated again with the walls' scattering added to the modes' widths. Of the heat in those grains, tunnelling aside, half is carried below 34 cm⁻¹ and nine tenths below 175, and the lowest three branches carry 70%. With tunnelling, the conductivity within such a grain is 2.34 W/(m K) along a, 2.05 along b and 1.38 along c. Tunnelling isn't calculated again for the mean values without four-phonon scattering and with one isotope of each element, but is held at 1.8 W/(m K).", "By the fitted force constants, the lowest optical mode at Γ is 44 cm⁻¹, with 40% of its kinetic energy on C (12% on C1 and 10% on C4), 29% on Cl, 15% on H and 12% on O; and the lowest mode of the waves that double the cell, at q = (0, 0, 1/2), is 31 cm⁻¹, with 33% of its kinetic energy on Cl, 32% on C (11% on C3 and 10% on C2) and 22% on O (15% on O2). Under 40 cm⁻¹ the fit can be off by tens of cm⁻¹, and can hide a weak instability. A mode can be low because its atoms are heavy, so these shares needn't show which atom is held most loosely.", "At 300 K its phonons are strongly damped. Heat then also shifts their frequencies, which is left out, and can change the value by a third or more. The widths and the four-phonon share may be too high, and the conductivity too low, since the crystal has stiff bonds, with phonons up to 3114 cm⁻¹, and where such bonds swing, as in a molecular ion, this method can overstate four-phonon scattering. Hydrogen's zero-point motion is large, and its effect on the force constants is left out. In our test, r²SCAN gave LiH 1.5 times its measured conductivity, and NaH 3 times a pressed pellet's.", "In its harmonic spectrum, by frozen waves, a mode at Γ or on the zone's boundary is too soft, beside the calculation's noise, to be sure of its frequency or that it's real."]}, "run_times": {"this_property": ["Drawing of randomly displaced supercells: 18 s on 4 vCPUs (AMD EPYC).", "r²SCAN+rVV10 single point, 74 runs: from 5 s (192 atoms, 2 k-points) to 60 s (320 atoms, 4 k-points) on 16 vCPUs, summing to 26 min.", "r²SCAN DFPT permittivity and Born charges with their ground state (64 atoms, 18 k-points, further k-points of its own for the field's response): 13 s on 16 vCPUs (AMD EPYC).", "phono3py and FourPhonon, phonon Boltzmann transport with three-phonon scattering and randomly sampled four-phonon processes, after a fit of force constants to given forces (64 atoms, 75 three-phonon q-points): 31 min on 32 vCPUs (AMD EPYC).", "Together these used 23 vCPU-hours."]}}